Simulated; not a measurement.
{"formula": "Li2SnTeO6", "space_group": "Pnn2", "property": "large polarons", "method": {"name": "r²SCAN, by Fröhlich's model and Feynman's solution of it, from the band masses, the Born charges and the vibrations at Γ", "program": "dft", "known_error": "In our tests on six simple semiconductors and halides, the electrons' coupling lay within 20% of the value that follows from measurements in five (listed by Devreese, arXiv:cond-mat/0004497) and was half of it in CuCl (whose measured phonon we took from memory), and holes, edges of d or f bands and compounds of Pb, Bi or Po weren't tested."}, "notes": ["Spin–orbit coupling is left out. Where an edge is made of the levels of Sn or Te, other than s levels, it can change that carrier's mass severalfold, and the other values change with the mass.", "Masses are in electron masses, at the polar phonons' energy from each band edge, and α is the Fröhlich coupling. The model leaves out short-range forces, which can trap a carrier whatever its α.", "The remaining notes are on the crystal's structure and ground state.", "The gap in r²SCAN is typically 20 to 30% too narrow, by our tests."], "caution": "Some of these results are doubtful; see the notes after them.", "values": {"electron_frohlich_coupling": 2.12, "electron_polaron_binding_meV": 140, "electron_polaron_mass_m_e": 0.68, "hole_frohlich_coupling": 5.72, "hole_polaron_binding_meV": null, "hole_polaron_mass_m_e": null, "mean_longitudinal_polar_phonon_meV": 64}, "structure": {"cell": {"a": 4.915, "b": 5.208, "c": 8.541}, "sites": [["Li", "2a", 0, 0, 0], ["Li", "2b", 0, 0.5, 0.3814], ["Sn", "2a", 0, 0, 0.5929], ["Te", "2b", 0, 0.5, 0.7837], ["O", "4c", 0.208, 0.1886, 0.7765], ["O", "4c", 0.2069, 0.6615, 0.6152], ["O", "4c", 0.266, 0.1601, 0.4362]], "relaxed_in": "r²SCAN", "starting_structure": "a measured one from the Crystallography Open Database"}, "ground_state": {"method": "r²SCAN", "program": "dft", "energy_above_hull_meV_per_atom": 0, "magnetic_order": "none"}, "notes_on_the_results": {"notes": ["ε∞ is 3.52 and ε₀ is 13.0, and 1/ε∞ − 1/ε₀, as a mean over directions, is 0.208. The longitudinal polar modes that screen most lie between 37 and 97 meV.", "Electrons, at Γ: the conductivity mass is 0.45, and α uses ⟨√m⟩² = 0.45. Summed over the polar modes, α is 2.12, and with a mean phonon of 64 meV the length √(ħ/2mω) is 11.4 Å. The polaron is bound by 140 meV, and its mass is 0.68.", "Holes, at Γ: the conductivity mass is 2.7, and α uses ⟨√m⟩² = 3.3. Summed over the polar modes, α is 5.72, and with a mean phonon of 64 meV the length √(ħ/2mω) is 4.3 Å. The polaron is bound by 405 meV, and its mass is 45. With the band's anisotropy, the coupling is taken to add to the polaron's mass as α = 7.19 would in a round band. By direction and band, the masses run from about 1.2 to 8.1 or more, so one mass stands for them only roughly. The polaron's binding and mass count as no value, since so strongly coupled a carrier may well trap itself and hop, which a large polaron's model doesn't describe.", "The remaining notes are on the crystal's structure and ground state.", "The crystal's relaxation moved far from the starting structure."]}, "run_times": {"this_property": ["r²SCAN DFPT Γ-point phonons, permittivity and Born charges with their ground state (20 atoms, 48 k-points, further k-points of its own for the field's response): 7 s on one H100 GPU.", "r²SCAN single point with band energies (20 atoms, 48 k-points, bands at 56 k-points): 7 s on 16 vCPUs (AMD EPYC).", "Together these used 1.9 vCPU-minutes and 7 s of an H100."]}}